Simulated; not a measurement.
{"formula": "Lu3AlO6", "space_group": "Cmc2_1", "property": "point defect", "of": {"defect": "Mg on Lu's site", "site": ["Lu", "8b", 0.192, 0.3947, 0.0486]}, "method": {"name": "r²SCAN supercell at one k-point, searched from several starting structures in PBEsol, corrected for its size, and set against HSE06's band edges", "program": "VASP 6.6.1, with our DFT code for the band edges and the permittivity, and pydefect 0.10.1 for the correction", "known_error": "Twenty-four acceptors' levels were 0.26 eV from measured ones on average, and mostly too deep; formation energies were 0.5 eV off for Schottky and Frenkel pairs, nearly all in halides, and a like calculation of neutral oxygen vacancies was 0.8 eV off."}, "notes": ["This Mg has no valence electron left to give once the defect's charge is −1, so at +1 the further holes are on the host's atoms. Only the nearest neighbours are listed, so longer bonds may be left out.", "The remaining notes are on the crystal's structure and ground state.", "The gap in r²SCAN is typically 20 to 30% too narrow, by our tests."], "caution": "Some of these results are doubtful; see the notes after them.", "structure": {"cell": {"a": 8.642, "b": 10.806, "c": 5.269}, "sites": [["Lu", "4a", 0, 0.1023, 0], ["Lu", "8b", 0.192, 0.3947, 0.0486], ["Al", "4a", 0, 0.3049, 0.5818], ["O", "4a", 0, 0.2852, 0.2499], ["O", "4a", 0, 0.4572, 0.7091], ["O", "8b", 0.1553, 0.2367, 0.7508], ["O", "8b", 0.1609, 0.0178, 0.2749]], "relaxed_in": "r²SCAN", "starting_structure": "a calculated one from the Materials Project"}, "values": {"stable_charges": null, "transition_levels": null, "formation_energy_with_fermi_level_at_valence_band_top_eV": null, "formation_energy_with_fermi_level_in_mid_gap_eV": null}, "ground_state": {"method": "r²SCAN", "program": "our DFT code", "energy_above_hull_meV_per_atom": 30, "magnetic_order": "none"}, "notes_on_the_results": {"notes": ["Charges from +1 to −1 were calculated, in a supercell of 80 atoms whose images lie 10.1 Å apart. There, at one mean-value k-point, away from Γ, VASP relaxed ten defect structures with PBEsol, and then, with r²SCAN, the best at each charge that the defect held. A relaxation stops, often at its first step in the second functional, once it is predicted to gain under 4 meV more in the first or 8 meV in the second, and that gain is counted. One that runs out of steps may have up to 50 meV left. The size correction (after Kumagai and Oba) uses a static permittivity of 12.8 to 13.6 by axis. Of two sites it is on the one that is lowest at a charge of −1, by 0.61 eV in PBEsol. Its other charges were started only there, and on another site its levels may differ.", "The band edges are HSE06's, by our DFT code, 5.8 eV apart. Aligned by the mean electrostatic potential, HSE06's valence-band top lies 0.89 eV below r²SCAN's, and its conduction-band bottom 0.22 eV above r²SCAN's, whose gap is 4.67 eV with the supercell's settings. Unless it is said below, a deep level stays put while those edges move, so its depth changes by that edge's shift.", "The defect's levels aren't settled, since r²SCAN puts Lu's 4f levels so high that they make much of the valence-band top, and would take a hole that belongs elsewhere.", "What follows is what came out all the same, and none of it is settled. As the Fermi level rises through the gap, the defect's charge goes from +1 to 0, then −1. (+1/0) isn't settled: it comes out 0.70 eV above the valence-band top and 5.09 eV below the conduction-band bottom, but would move towards the trapped hole's level by as much as that one is too deep. The crossing (+1/−1) doesn't depend on that, and lies 0.94 eV above the valence-band top. (0/−1) lies 1.18 eV above the valence-band top and 4.61 eV below the conduction-band bottom: its hole traps itself on a pair of O that were 2.61 Å apart. That comes from the closed shell's own orbital, counted from the band edge, which avoids the self-interaction that spreads such a carrier. This level moves with that edge, so HSE06's shift is no part of its depth.", "At a charge of −1, it has 5 O at 2.00 to 2.22 Å, where Lu had 7 O at 2.14 to 2.53 Å (of which 2 O are now 2.91 to 2.98 Å away), and lies 0.3 Å off the site. At a charge of +1, it has 5 O at 1.94 to 2.27 Å, where Lu had 7 O at 2.14 to 2.53 Å (of which 2 O are now 2.92 to 3.03 Å away), and lies 0.5 Å off the site, and one O atom has moved 0.9 Å towards the defect's site, and two O have formed a bond of 1.54 Å. At a charge of 0 the defect has the trapped hole. It is shared by two O, which close from 2.61 to 2.33 Å and hold 41% and 35% of its orbital.", "Formation energy, not settled: −0.16 eV with the Fermi level in mid-gap (0.85 eV at the valence-band top and −3.06 eV at the conduction-band bottom), under the conditions of growth that favour the defect most, with chemical potentials, counted from the elements at 0 K, of −4.85 eV for Mg and −8.00 eV for Lu, in equilibrium with O₂ gas at 1000 K and 1 bar, solid Lu₂O₃ from the Materials Project and solid MgO from the Materials Project. Where the energy is below zero, the defect would form until it had moved the Fermi level. These energies put the crystal 30 meV per atom above its competing phases of other formulas, which is within the functional's error, so it is taken as level with them, which narrows the chemical potentials' range or fixes them.", "At a charge of 0 the defect can capture an electron from the conduction-band bottom, which frees 4.61 eV. Its luminescence isn't settled, since its levels aren't, so these numbers are only for information. The atoms then move, by 2.4 amu^½ Å in mass-weighted distance, and give 1.22 eV to phonons, so the emission peaks at 3.39 eV. Of that relaxation, 0.35 eV is the correction for the cell's size, mostly for the ions' polarisation beyond it. The motion and its forces are only those within the cell. By the forces that set off that motion, the phonons' mean energy is 58 meV, and so the Huang–Rhys factor is 21. That makes the band 0.63 eV wide at half its height in the cold, and 0.70 eV at 300 K. The two states' parabolas cross 2.3 eV up, which is the classical barrier to capture without light. Any error in HSE06's gap passes into these energies."]}, "run_times": {"this_property": ["Our DFT code, r²SCAN single point (20 atoms, 48 k-points): 12 s on 4 vCPUs (AMD EPYC).", "Our DFT code, HSE06 single point with band energies (20 atoms, 36 k-points, bands at 1 k-point): 77 s on 16 vCPUs (AMD EPYC).", "Our DFT code, r²SCAN single point with band energies (20 atoms, 90 k-points, bands at 4 k-points): 28 s on 4 vCPUs (AMD EPYC).", "Our DFT code, r²SCAN DFPT Γ-point phonons, permittivity and Born charges with their ground state (20 atoms, 48 k-points, further k-points of its own for the field's response): 64 s on 16 vCPUs (AMD EPYC).", "pydefect, finite-size charge corrections, 17 runs: 2 to 6 s each on 4 vCPUs (AMD EPYC), summing to 51 s.", "Its runs, timed or not, include those on the perfect crystal, and any on an element, but not those behind its hull of competing phases."]}}